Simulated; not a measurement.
{"formula": "K2TeCl6", "space_group": "P2_1/c", "property": "effective masses", "method": {"name": "r²SCAN+rVV10 without spin–orbit coupling or phonons, as the bare bands' conductivity masses, averaged over each edge's carriers at 300 K", "program": "The DFT code and BoltzTraP2 26.3.1", "known_error": "In our tests against HSE06 with spin–orbit coupling, r²SCAN's mean masses were 8% off for the electrons of 12 semiconductors and 13% off for the holes of nine, which were mostly too light."}, "notes": ["A carrier's mass is the harmonic mean over directions.", "The distance to the next band is the least at one k-point, among the states within 0.1 eV of the edge.", "Spin–orbit coupling on its heavy atoms can change the masses markedly.", "Coordinates of k are in the reciprocal axes of the conventional cell.", "The remaining notes are on the crystal's structure and ground state.", "The gap of a halide in r²SCAN+rVV10 is typically 25 to 35% too narrow, by our tests.", "With spin–orbit coupling a gap in r²SCAN+rVV10 is usually too narrow, so it needn't be nearer the real one than the gap without."], "structure": {"cell": {"a": 6.997, "b": 7.328, "c": 12.099, "beta": 124.46}, "sites": [["K", "4e", 0.2713, 0.0683, 0.7505], ["Te", "2a", 0, 0, 0], ["Cl", "4e", 0.1769, 0.0079, 0.2507], ["Cl", "4e", 0.229, 0.7095, 0.0335], ["Cl", "4e", 0.3353, 0.1957, 0.0387]], "relaxed_in": "r²SCAN+rVV10", "starting_structure": "a calculated one from the Materials Cloud three-dimensional crystals database, as copied in the data set Massive Atomic Diversity"}, "values": {"electron_mass_mₑ": 1.0, "electron_masses_by_direction_mₑ": {"along b": 0.76, "at 24° from [101]": 0.93, "at 11° from [10−1]": 1.6}, "electron_density_of_states_mass_mₑ": 1.1, "effective_density_of_conduction_states_at_300_K_per_cm3": 2.8e+19, "conduction_bottom_at": "zone-boundary point k = (0.5, 0, 0)", "distance_to_the_next_conduction_band_eV": 0.02, "hole_mass_mₑ": 3.0, "hole_masses_by_direction_mₑ": {"at 6° from the normal to the ab plane": 1.6, "along b": 5.0, "at 6° from a": 5.7}, "hole_density_of_states_mass_mₑ": 3.9, "effective_density_of_valence_states_at_300_K_per_cm3": 1.9e+20, "valence_top_at": "Γ", "distance_to_the_next_valence_band_eV": 0.0}, "ground_state": {"method": "r²SCAN+rVV10", "program": "dft", "energy_above_hull_meV_per_atom": 0, "magnetic_order": "none"}, "run_times": {"this_property": ["r²SCAN+rVV10 single point with band energies, 6 runs (18 atoms, 24 k-points): from 10 s (bands at 36 k-points) to 35 s (bands at 320 k-points) on 16 vCPUs (AMD EPYC), summing to 2.1 min.", "r²SCAN+rVV10 single point with band energies (18 atoms, 24 k-points, bands at 1 k-point): 15 s on 4 vCPUs (AMD EPYC).", "BoltzTraP2, band interpolation and Boltzmann transport (18 atoms, 6 bands, 518 irreducible k-points): 11 s on 4 vCPUs (Intel Xeon).", "Together these used 35 vCPU-minutes."]}}